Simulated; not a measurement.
{"formula": "Ca3Mg7Cu2", "space_group": "R-3m", "property": "relaxed structure and formation energy", "method": {"name": "r²SCAN", "program": "dft", "known_error": "On alloys and other crystals with few anions or none in our tests, it missed measured formation enthalpies by 0.05 eV per atom and volumes by 1.5% on average. Its competing phases and elements may have used any of our builds. Put on one zero, their energies agreed within 0.13 meV per atom in nine of ten, but about one magnetic run in fifty ended in another state."}, "notes": ["A learned potential took the relaxation's first steps, and DFT finished it. No distortion of lower symmetry was looked for, except any that an order of spins or orbitals brings, so the crystal may be unstable against one.", "The hull is built from a list of measured and predicted phases of these elements, in the same method. Most of those were relaxed by a learned potential and then loosely by DFT, which in a few left the potential's cell as it was.", "In our tests the cohesive energies of 22 transition metals missed by 0.4 eV per atom on average, and a compound carries its elements' errors in proportion.", "The states at the Fermi level are averaged over about 0.1 eV.", "A label such as Ca1 counts that element's sites, in the structure's order.", "The formation energy is relative to fcc Ca, hcp Mg and fcc Cu.", "Our list of phases has no other structure of this formula, so none was compared."], "structure": {"cell": {"a": 6.12, "c": 27.436}, "sites": [["Ca", "3a", 0, 0, 0], ["Ca", "6c", 0, 0, 0.1444], ["Mg", "3b", 0, 0, 0.5], ["Mg", "18h", 0.1662, 0.8338, 0.2607], ["Cu", "6c", 0, 0, 0.3333]], "relaxed_in": "r²SCAN", "before_relaxation": {"source": "a calculated one from the Alexandria database", "space_group": "R-3m", "cell": {"a": 6.057, "c": 28.053}, "sites": [["Ca", "3a", 0, 0, 0], ["Ca", "6c", 0, 0, 0.1438], ["Mg", "3b", 0, 0, 0.5], ["Mg", "18h", 0.1658, 0.8342, 0.2595], ["Cu", "6c", 0, 0, 0.3333]]}}, "values": {"formation_energy_eV_per_atom": -0.072, "energy_above_hull_meV_per_atom": 58, "cohesive_energy_eV_per_atom": 2.24, "band_gap_eV": 0.0, "states_at_fermi_level_per_eV_per_atom": 0.58, "unenhanced_sommerfeld_coefficient_mJ_per_K2_per_mol_of_atoms": 1.36, "density_g_per_cm3": 2.34, "volume_Å3_per_atom": 24.72, "magnetic_order": "none", "dimensions_of_bonding": 3, "is_polar": false, "nearest_neighbours_Å": {"Mg–Cu": 2.66, "Mg–Mg": 3.05, "Ca–Cu": 3.53, "Ca–Mg": 3.59}, "neighbours": {"Ca1": "6 Cu at 3.53 Å, 12 Mg at 3.65 Å and 2 Ca at 3.96 Å", "Ca2": "12 Mg (3 at 3.59 and 9 at 3.64 Å) and 4 Ca (3 at 3.74 and 1 at 3.96 Å)", "Mg1": "6 Mg at 3.13 Å and 6 Ca at 3.59 Å [icosahedron]", "Mg2": "2 Cu at 2.66 and 2.67 Å (83° apart), 5 Mg (2 at 3.05, 2 at 3.07 and 1 at 3.13 Å) and 5 Ca (3 at 3.64 and 2 at 3.65 Å)", "Cu": "6 Mg (3 at 2.66 and 3 at 2.67 Å), 3 Ca at 3.53 Å and 3 Cu at 3.53 Å"}, "lowest_mixture_of_other_formulas": [{"formula": "CaMg2", "space_group": "P6_3/mmc", "share_of_atoms": 0.75, "formation_energy_eV_per_atom": -0.131, "structure_is_from": "the Materials Project"}, {"formula": "MgCu2", "space_group": "Fd-3m", "share_of_atoms": 0.25, "formation_energy_eV_per_atom": -0.126, "structure_is_from": "the Materials Project"}], "energy_above_that_mixture_meV_per_atom": 58}, "notes_on_the_results": {"notes": ["No lower state came from starting with parallel or opposed spins."]}, "run_times": {"relaxation_and_ground_state": ["The learned potential PET-MAD, first guess at the structure, which DFT may not use (12 atoms): 13 s on 4 vCPUs (AMD EPYC).", "r²SCAN single point, 9 runs (12 atoms): from 8 s (108 k-points, light settings) to 18 s (108 k-points, spin-polarised, light settings) on 4 vCPUs (AMD EPYC), summing to 2.0 min.", "r²SCAN single point, 3 runs (24 atoms, spin-polarised, light settings): from 11 s (98 k-points) to 28 s (100 k-points) on 16 vCPUs (AMD EPYC), summing to 54 s.", "r²SCAN relaxation (12 atoms, 196 k-points, 5 steps): 10 s on 16 vCPUs (AMD EPYC).", "r²SCAN single point with band energies (12 atoms, 196 k-points, bands at 98 k-points): 13 s on 16 vCPUs (AMD EPYC).", "Together these used 30 vCPU-minutes."]}}